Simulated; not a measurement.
{"formula": "Al8SbAs7", "space_group": "F-43m", "property": "a dopant's or impurity's charge states, levels and formation energy", "of": {"defect": "interstitial C"}, "series": ["Guests between the atoms in Al8SbAs7 (F-43m)", "C between the atoms in different crystals"], "results": {"r²SCAN": {"method": {"name": "r²SCAN supercell at one k-point, searched from several starting structures in PBEsol, corrected for its size, and set against HSE06's band edges, with the energies of the states that are stable or nearly so from a larger supercell of 128 atoms at four k-points", "program": "VASP 6.6.1 for the supercells and the alignment of the band edges, and our DFT code for the host's permittivities, gap in HSE06 and competing phases, with our own scripts for the search, the relaxations and the size correction", "known_error": "As it's run here, against 10 measured levels of interstitials (all in Si or Ge), this method was 0.08 eV off on average, or 7% of the gap (18% at worst), where guessing mid-gap is 27% off. Any that it didn't find in the gap (2) count as at its edge. That passed our mark. The tests of the method as it's run here weren't blind: the calculation, and our rules for which values count, were refined after results on those cases had been seen, though nothing was fitted to them. Formation energies were checked only for 8 interstitial 3d metals in Si, and were 0.43 eV (16%) from measured ones on average, and mostly too low.", "formation_energies": "They are VASP's, all raised by 0.04 eV, which is our DFT code's difference from it on single points at a charge of 0, each with its own elements. That is because VASP's PAW files here are lighter."}, "values": {"host_band_gap_in_HSE06_eV": 1.65, "stable_charges": [1, 0, -1, -2], "transition_levels": [{"charges": "+1/0", "above_valence_band_eV": 0.35, "below_conduction_band_eV": 1.3}, {"charges": "0/-1", "above_valence_band_eV": 1.48, "below_conduction_band_eV": 0.18}, {"charges": "-1/-2", "above_valence_band_eV": 1.62, "below_conduction_band_eV": 0.04}], "formation_energy_with_fermi_level_at_valence_band_top_eV": {"+2": 3.67, "+1": 3.54, "0": 3.9, "-1": 5.38, "-2": 6.99}, "formation_energy_with_fermi_level_in_mid_gap_eV": 3.9, "growth_for_these_energies": {"favours_the_defect": "most", "chemical_potentials_from_elements_at_0_K_eV": {"C": 0.0}, "in_equilibrium_with": ["elemental C"]}, "unpaired_electrons": {"+1": 1, "0": 2, "-1": 1, "-2": 0}}, "bader_charges": {"method": "Bader's partition of r²SCAN's density in our DFT code, on VASP's structures and spins, in units of e. They are usually much smaller than formal charges.", "by_the_cell's_charge": {"+1": {"guest": -1.78, "nearest_neighbours": [{"element": "Al", "count": 2, "mean_charge": 2.17, "in_the_perfect_crystal": 2.07}, {"element": "As", "count": 1, "mean_charge": -0.41, "in_the_perfect_crystal": -2.09}]}, "0": {"guest": -1.77, "nearest_neighbours": [{"element": "Al", "count": 2, "mean_charge": 2.18, "in_the_perfect_crystal": 2.07}, {"element": "As", "count": 1, "mean_charge": -0.64, "in_the_perfect_crystal": -2.09}]}, "−1": {"guest": -2.33, "nearest_neighbours": [{"element": "Al", "count": 3, "mean_charge": 2.16, "in_the_perfect_crystal": 2.07}, {"element": "As", "count": 1, "mean_charge": -0.67, "in_the_perfect_crystal": -2.09}]}, "−2": {"guest": -2.42, "nearest_neighbours": [{"element": "Al", "count": 3, "mean_charge": 2.17, "in_the_perfect_crystal": 2.07}, {"element": "As", "count": 1, "mean_charge": -1.08, "in_the_perfect_crystal": -2.09}]}}}, "second_code": {"method": "Our DFT code repeated the stable states in r²SCAN as single points on VASP's structures and spins, with its own PAW files and its own energies of the elements. It then searched each for a lower electronic state, with the spin free and the atoms held. The structures, the band edges, any change in a larger supercell and any hydrogen-like estimate are taken from the first calculation, so those aren't checked.", "levels_above_valence_band": {"(+1/0)": {"VASP_eV": 0.35, "dft_eV": 0.35, "difference_as_percent_of_the_gap": 0.0}, "(0/−1)": {"VASP_eV": 1.48, "dft_eV": 1.47, "difference_as_percent_of_the_gap": -0.7}, "(−1/−2)": {"VASP_eV": 1.62, "dft_eV": 1.61, "difference_as_percent_of_the_gap": -0.4}}, "formation_energy_from_the_elements_in_mid_gap": {"VASP_eV": 3.85, "dft_eV": 3.9, "difference_as_percent": 1.2}, "search_by_charge": {"+1": "It found no state more than 0.05 eV lower.", "0": "It found no state more than 0.05 eV lower.", "−1": "It found no state more than 0.05 eV lower.", "−2": "It found no state more than 0.05 eV lower."}}, "g0w0": {"method": "Our DFT code ran G₀W₀ from r²SCAN, without spin–orbit coupling, on the host's own cell, with a k-mesh of 2×2×2, and on the defect's closed shells, with the supercell's 64 sites and one k-point. A closed shell's quasiparticle gives the level with the atoms held, and our own code corrects that for the cell's size, taking its charge as a point. VASP's energy of the relaxation that follows is added where an electron leaves, and subtracted where one arrives. A level that takes several electrons at once is the mean of its steps. These levels weren't converged in the cell's size or checked against measurements, and a d or f level can depend strongly on the functional from which G₀W₀ starts.", "host's_gap_eV": 1.96, "levels": {"(−1/−2)": {"r²SCAN's_level_as_percent_of_HSE06's_gap": 98, "G₀W₀'s_level_above_its_valence_band_eV": 1.8, "as_percent_of_its_gap": 92, "steps": [{"from_charge": -2, "to_charge": -1, "G₀W₀'s_level_with_the_atoms_held_eV": 1.43, "r²SCAN's_relaxation_energy_eV": 0.22, "doubt": "Relaxed from its copy nearest the initial structure, the final state lies 0.12 eV lower in this supercell, so the relaxation energy is unsure by at least that difference.", "change_in_a_larger_supercell_eV": 0.15}]}}}}, "HSE06": {"method": {"name": "HSE06 supercell at one k-point, with the atoms relaxed from where r²SCAN left them after a search in PBEsol, and corrected for its size, with r²SCAN's changes of energy in a larger supercell of 128 atoms at four k-points", "program": "Our DFT code, after the semilocal runs in VASP 6.6.1, with our own scripts for the search, the relaxations and the size correction", "known_error": "As it's run here, against 9 measured levels of interstitials (all in Si or Ge), this method was 0.13 eV off on average, or 12% of the gap (28% at worst), where guessing mid-gap is 26% off. Any that it didn't find in the gap (2) count as at its edge. That missed our pass mark, since it lacked over a fifth of the levels. It gave no value for 1 more. The tests of the method as it's run here weren't blind: the calculation, and our rules for which values count, were refined after results on those cases had been seen, though nothing was fitted to them."}, "values": {"host_band_gap_eV": 1.66, "stable_charges": [1, 0, -1, -2], "transition_levels": [{"charges": "+1/0", "above_valence_band_eV": 0.3, "below_conduction_band_eV": 1.37}, {"charges": "0/-1", "above_valence_band_eV": 1.32, "below_conduction_band_eV": 0.35}, {"charges": "-1/-2", "above_valence_band_eV": 1.59, "below_conduction_band_eV": 0.08}], "capture_of_a_carrier": {"check_of_the_relaxation_energy": {"method": "r²SCAN in VASP, on its own structures, corrected for each cell's size", "in_the_first_supercell_at_one_k_point_eV": 0.98, "in_128_atoms_with_four_k_points_eV": 0.98}, "charge_before": -1, "captures": "hole", "zero_phonon_line_eV": 1.32, "relaxation_energy_eV": 0.9, "huang_rhys_factor": null, "classical_barrier_to_nonradiative_capture_eV": 0.05, "emission_peak_if_radiative_eV": null, "emission_width_at_300_K_eV": null}}}, "DD-RSH-CAM": {"method": {"name": "DD-RSH-CAM supercell at one k-point, with the atoms relaxed from where r²SCAN left them after a search in PBEsol, and corrected for its size, with r²SCAN's changes of energy in a larger supercell of 128 atoms at four k-points", "program": "Our DFT code, after the semilocal runs in VASP 6.6.1, with our own scripts for the search, the relaxations and the size correction", "known_error": "As it's run here, against 9 measured levels of interstitials (all in Si or Ge), this method was 0.23 eV off on average, or 20% of the gap (54% at worst), and mostly too high, where guessing mid-gap is 26% off. Any that it didn't find in the gap (2) count as at its edge. That missed our pass mark, since it lacked over a fifth of the levels. It gave no value for 1 more. The tests of the method as it's run here weren't blind: the calculation, and our rules for which values count, were refined after results on those cases had been seen, though nothing was fitted to them."}, "values": {"host_band_gap_eV": 1.78, "stable_charges": [1, 0, -1, -2], "transition_levels": [{"charges": "+1/0", "above_valence_band_eV": 0.39, "below_conduction_band_eV": 1.39}, {"charges": "0/-1", "above_valence_band_eV": 1.43, "below_conduction_band_eV": 0.36}, {"charges": "-1/-2", "above_valence_band_eV": 1.64, "below_conduction_band_eV": 0.14}], "capture_of_a_carrier": {"check_of_the_relaxation_energy": {"method": "r²SCAN in VASP, on its own structures, corrected for each cell's size", "in_the_first_supercell_at_one_k_point_eV": 0.38, "in_128_atoms_with_four_k_points_eV": 0.4}, "charge_before": 1, "captures": "electron", "zero_phonon_line_eV": 1.39, "relaxation_energy_eV": 0.4, "mean_phonon_energy_meV": 28, "huang_rhys_factor": 14.2, "classical_barrier_to_nonradiative_capture_eV": 0.63, "emission_peak_if_radiative_eV": 1.0, "emission_width_at_300_K_eV": 0.35}}}}, "formation_energy_from_the_elements_in_mid_gap": {"about": "The guest comes from its element at 0 K, and any atom that it replaces returns to its own, so no compound limits their chemical potentials. The Fermi level is in the middle of HSE06's gap, and each method has its own lowest charge there. The elements have r²SCAN's structures and magnetic orders in each method, but for weak moments and moves worth under 0.05 eV, and any change that r²SCAN found in a larger supercell is added in each. Unless it's noted otherwise, the r²SCAN and rev-vdW-DF2 values are VASP's, shifted by our DFT code's difference from it on single points in r²SCAN. The HSE06 value comes from the same code and supercells as its levels, with no dispersion forces. The rev-vdW-DF2 value comes from single points in VASP on r²SCAN's structures and spins, at each charge within 0.5 eV of the lowest in r²SCAN. HSE06's and rev-vdW-DF2's formation energies haven't been checked against measurements.", "r²SCAN": {"program": "VASP, shifted towards our DFT code", "charge": 0, "energy_eV": 3.9}, "HSE06": {"program": "our DFT code", "charge": 0, "energy_eV": 4.12, "by_charge_with_fermi_level_at_valence_band_top_eV": {"+1": 3.82, "0": 4.12, "−1": 5.43, "−2": 7.02}}, "rev-vdW-DF2": {"program": "VASP, shifted towards our DFT code", "charge": 0, "energy_eV": 4.01}, "agreement": {"on_the_sign": "they agree", "spread_eV": 0.22, "spread_as_percent_of_the_mean_size": 5}}, "explaining_quantities": {"about": "These are for the first supercell, and the charges that came out stable, except those whose energy is only an estimate. Each functional relaxes from the last one's structure, and stops once it's predicted to gain under 8 meV more (16 in r²SCAN, after its first step), so distances may be a few hundredths of an Å off its own minimum, or still the last one's. One k-point can split bonds that should be equal, by as much as 6% for a soft centre in a narrow gap, and so a splitting of that size doesn't show a real distortion. A guest's move off its site may be false too. Orbitals are Kohn–Sham ones at the supercell's one k-point, which misses the band edges, and count from that functional's own valence-band top with no correction for the cell's charge, so they aren't transition levels. The nearest atoms needn't all be bonded.", "host_band_edges_on_r²SCAN's_structure_with_the_mean_potentials_aligned": {"r²SCAN": {"valence_band_top_eV": 0.0, "conduction_band_bottom_eV": 1.37}, "HSE06": {"valence_band_top_eV": -0.25, "conduction_band_bottom_eV": 1.4}}, "host_static_permittivity_in_r²SCAN_principal_values": [10.5, 10.5, 10.5], "r²SCAN": {"moments_and_shares": "within VASP's atomic spheres", "by_charge": {"+1": {"nearest_atoms_Å": {"As": [1.85, 3.4], "Al": [1.92, 1.94]}, "largest_move_of_a_host_atom_Å": 0.79, "the_cell's_moment_μB": 1, "moment_on_the_guest_μB": 0.38, "highest_filled_orbital": {"eV": -0.1, "percent_on_the_guest": 34}, "lowest_empty_orbital": {"eV": 0.59, "percent_on_the_guest": 5}}, "0": {"nearest_atoms_Å": {"As": [1.86, 3.45], "Al": [1.92, 1.94]}, "largest_move_of_a_host_atom_Å": 0.73, "the_cell's_moment_μB": 2, "moment_on_the_guest_μB": 0.44, "highest_filled_orbital": {"eV": 0.22, "percent_on_the_guest": 12}, "lowest_empty_orbital": {"eV": 1.26, "percent_on_the_guest": 12}}, "-1": {"nearest_atoms_Å": {"As": [1.94], "Al": [1.96, 1.99, 2.04]}, "largest_move_of_a_host_atom_Å": 1.21, "the_cell's_moment_μB": 1, "moment_on_the_guest_μB": 0.06, "highest_filled_orbital": {"eV": 0.29, "percent_on_the_guest": 12}, "lowest_empty_orbital": {"eV": 1.17, "percent_on_the_guest": 10}}, "-2": {"nearest_atoms_Å": {"Al": [1.93, 1.97, 1.97], "As": [2.05]}, "largest_move_of_a_host_atom_Å": 1.36, "the_cell's_moment_μB": 0, "highest_filled_orbital": {"eV": 0.73, "percent_on_the_guest": 15}, "lowest_empty_orbital": {"eV": 1.87, "percent_on_the_guest": 1}}}}, "HSE06": {"moments_and_shares": "Hirshfeld's and Voronoi's, in our DFT code", "by_charge": {"+1": {"nearest_atoms_Å": {"As": [1.84, 3.41], "Al": [1.93, 1.94]}, "largest_move_of_a_host_atom_Å": 0.79, "the_cell's_moment_μB": 1, "moment_on_the_guest_μB": 0.56, "highest_filled_orbital": {"eV": -0.15, "percent_on_the_guest": 16}, "lowest_empty_orbital": {"eV": 0.98, "percent_on_the_guest": 4}}, "0": {"nearest_atoms_Å": {"As": [1.85, 3.45], "Al": [1.93, 1.94]}, "largest_move_of_a_host_atom_Å": 0.73, "the_cell's_moment_μB": 2, "moment_on_the_guest_μB": 0.67, "highest_filled_orbital": {"eV": 0.18, "percent_on_the_guest": 8}, "lowest_empty_orbital": {"eV": 1.66, "percent_on_the_guest": 9}}, "-1": {"nearest_atoms_Å": {"As": [1.93], "Al": [1.96, 1.98, 2.05]}, "largest_move_of_a_host_atom_Å": 1.26, "the_cell's_moment_μB": 1, "moment_on_the_guest_μB": 0.09, "highest_filled_orbital": {"eV": 0.32, "percent_on_the_guest": 9}, "lowest_empty_orbital": {"eV": 1.64, "percent_on_the_guest": 7}}, "-2": {"nearest_atoms_Å": {"Al": [1.93, 1.97, 1.97], "As": [2.04]}, "largest_move_of_a_host_atom_Å": 1.35, "the_cell's_moment_μB": 0, "highest_filled_orbital": {"eV": 0.71, "percent_on_the_guest": 12}, "lowest_empty_orbital": {"eV": 2.15, "percent_on_the_guest": 1}}}}, "DD-RSH-CAM": {"moments_and_shares": "Hirshfeld's and Voronoi's, in our DFT code", "by_charge": {"+1": {"nearest_atoms_Å": {"As": [1.83, 3.4], "Al": [1.93, 1.94]}, "largest_move_of_a_host_atom_Å": 0.79, "the_cell's_moment_μB": 1, "moment_on_the_guest_μB": 0.57, "highest_filled_orbital": {"eV": -0.17, "percent_on_the_guest": 8}, "lowest_empty_orbital": {"eV": 1.14, "percent_on_the_guest": 4}}, "0": {"nearest_atoms_Å": {"As": [1.85, 3.45], "Al": [1.92, 1.94]}, "largest_move_of_a_host_atom_Å": 0.73, "the_cell's_moment_μB": 2, "moment_on_the_guest_μB": 0.68, "highest_filled_orbital": {"eV": 0.17, "percent_on_the_guest": 8}, "lowest_empty_orbital": {"eV": 1.8, "percent_on_the_guest": 9}}, "-1": {"nearest_atoms_Å": {"As": [1.93], "Al": [1.96, 1.98, 2.04]}, "largest_move_of_a_host_atom_Å": 1.24, "the_cell's_moment_μB": 1, "moment_on_the_guest_μB": 0.09, "highest_filled_orbital": {"eV": 0.3, "percent_on_the_guest": 9}, "lowest_empty_orbital": {"eV": 1.75, "percent_on_the_guest": 7}}, "-2": {"nearest_atoms_Å": {"Al": [1.92, 1.97, 1.97], "As": [2.04]}, "largest_move_of_a_host_atom_Å": 1.35, "the_cell's_moment_μB": 0, "highest_filled_orbital": {"eV": 0.7, "percent_on_the_guest": 12}, "lowest_empty_orbital": {"eV": 2.29, "percent_on_the_guest": 1}}}}}, "structure": {"host": {"relaxed_in": "r²SCAN", "relaxed_by": "our DFT code", "cell": {"a": 11.485}, "sites": [["Al", "16e", 0.13, 0.13, 0.13], ["Al", "16e", 0.6246, 0.6246, 0.6246], ["Sb", "4a", 0, 0, 0], ["As", "4b", 0.5, 0.5, 0.5], ["As", "24g", 0.5005, 0.25, 0.25]], "starting_structure": "an ordered model of a disordered alloy, made by putting other elements into a structure from the Materials Project or the Crystallography Open Database and relaxing it with the learned potential PET-OMat"}, "defect_in_r²SCAN": {"supercell_vectors_Å": [[0.0, 11.485, 0.0], [-11.485, 0.0, 0.0], [0.0, 0.0, 11.485]], "the_16_nearest_atoms_from_the_guest_by_charge_Å": {"+1": [["As", -1.75, 0.4, 0.44], ["Al", 0.51, -1.31, -1.31], ["Al", 0.78, 1.24, 1.27], ["As", 1.73, -2.92, 0.04], ["As", 1.74, 0.03, -2.92], ["As", 1.8, 3.0, -0.04], ["As", 1.81, -0.06, 3.02], ["Al", -2.84, 1.66, -1.45], ["Al", -2.82, -1.5, 1.69], ["Al", 3.1, 1.41, -1.42], ["Al", 3.1, -1.43, 1.43], ["Sb", -1.24, 2.58, 2.6], ["Sb", -1.13, -2.79, -2.78], ["As", -1.19, 2.88, -2.82], ["As", -1.19, -2.86, 2.92], ["Al", 0.21, 1.42, -4.27]], "0": [["As", 1.85, -0.13, 0.14], ["Al", -0.61, 1.29, -1.29], ["Al", -0.62, -1.3, 1.3], ["As", -1.82, -0.04, -2.93], ["As", -1.82, 2.93, 0.05], ["As", -1.82, -2.95, -0.02], ["As", -1.83, 0.03, 2.96], ["Al", 2.8, -1.59, -1.55], ["Al", 2.8, 1.56, 1.6], ["Al", -3.16, -1.43, -1.4], ["Al", -3.16, 1.41, 1.43], ["Sb", 1.06, 2.74, -2.74], ["Sb", 1.07, -2.75, 2.76], ["As", 1.14, -2.88, -2.85], ["As", 1.13, 2.85, 2.88], ["Al", -0.3, -1.44, -4.29]], "-1": [["As", 1.5, -0.4, -1.16], ["Al", -0.95, -1.51, 0.81], ["Al", -0.96, 0.89, -1.5], ["Al", 1.57, 0.96, 0.9], ["As", -2.43, -0.4, 2.42], ["As", 0.43, 2.5, 2.44], ["As", -2.44, 2.5, -0.44], ["Al", 2.2, -2.29, -2.32], ["Sb", 0.45, -3.21, 2.27], ["As", -2.3, -3.22, -0.49], ["As", -2.29, -0.41, -3.26], ["As", 3.25, -0.41, 2.3], ["Sb", 0.46, 2.31, -3.24], ["Al", -3.8, 0.96, 0.91], ["Al", -0.99, 1.03, 3.84], ["As", 3.3, 2.43, -0.41]], "-2": [["Al", 0.86, 1.5, 0.85], ["Al", 0.83, -0.95, -1.51], ["Al", -1.52, -0.96, 0.83], ["As", -1.45, 0.21, -1.43], ["As", 2.42, 0.36, 2.4], ["As", -0.44, -2.5, 2.44], ["As", 2.46, -2.49, -0.47], ["Al", -2.18, 2.22, -2.24], ["As", -0.46, 3.19, 2.28], ["As", 2.3, 3.19, -0.49], ["Sb", -3.26, 0.39, 2.29], ["Sb", 2.3, 0.38, -3.27], ["Al", 0.94, -3.84, 0.91], ["As", -0.4, -2.42, -3.28], ["Al", 0.99, -1.05, 3.85], ["As", -3.28, -2.45, -0.41]]}}}, "notes": {"on all the methods": ["Charges from +4 to −2 were calculated, in a supercell of 64 atoms whose images lie 11.5 Å apart. There, at one mean-value k-point, away from Γ, VASP relaxed 214 defect structures with PBEsol, and then, with r²SCAN, the best at each charge that the defect held. A relaxation stops, often at its first step in the second functional, once it is predicted to gain under 4 meV more in the first or 8 meV in the second (16 after its first step), and that gain is counted. One that runs out of steps may have up to 50 meV left. The size correction (after Kumagai and Oba) uses a static permittivity of 10.5. Of the structures in PBEsol, 120 began from random places, at charges of +2, +1, 0, −1 and −2. An earlier best structure at each such charge was also relaxed further in PBEsol, towards a tolerance of 0.2 meV. Where PBEsol left other forms near the best there, the lowest few were relaxed in r²SCAN too. Last, four in PBEsol began from the best structure of a nearby charge. That stage, with its finds carried to nearby charges, lowered the first supercell's own state by 0.49 eV at +2, 0.60 eV at +1 and 0.13 eV at −2. Since the first supercell's size can decide between close structures, three more of them, at charges of −1 and −2, were relaxed in r²SCAN in a larger one too. No clearly lower state came of that.", "That near the conduction-band bottom, and at so high a charge, (−1/−2) may not lie in the gap at all, given the error of the correction for the cell's size.", "Only its likeliest places and some random ones were calculated, so a lower one may have been missed.", "A guest that takes a host atom's site, and leaves that atom between the others, can count as this defect too, but the search often misses such forms. The values aren't compared with those of the two as separate defects, which may cost less.", "Only the nearest neighbours are listed, so longer bonds may be left out.", "Every value leaves out spin–orbit coupling, which in r²SCAN narrows the host's gap by 0.13 eV (9%).", "The host was relaxed with its symmetry kept. On a coarser k-mesh that both codes took, VASP's gap with the supercell's PAW files differs from our DFT code's in HSE06 by +0.020 eV (+1.2%), and in DD-RSH-CAM by +0.085 eV (+4.8%). The conduction-band bottom is set by our DFT code's gap, so depths below it from VASP's cells would change by as much against VASP's own.", "DD-RSH-CAM's share of exact exchange comes from the electronic permittivity in r²SCAN, and wasn't made self-consistent. Fitted to the screening in the random-phase approximation on r²SCAN's bands, its inverse range is 1.18 Å⁻¹.", "The search can still miss a lower structure. In 91 settled defects of a random sample, twelve further random starting structures at each charge that they held lowered the least energy at some Fermi level by over 0.1 eV in 11, in r²SCAN's first supercell. The median of those falls was 0.4 eV (17% of the gap), and the largest 1.9 eV. Counting unstable charges too, 27 of 424 states fell by over 0.1 eV. This record's search had one more round than was tested there, and how often that still misses a structure wasn't measured.", "At a charge of +2 and −2, the search's last stage replaced its earlier state, for a gain of under 0.5 eV. That earlier state could still be the lower in a larger supercell or a hybrid.", "To scale any error here, 0.1 eV is 6% of this crystal's gap in HSE06. The tests and other runs of ours that the methods' notes cite mostly used earlier builds of the programs."], "on r²SCAN": ["Aligned by the mean electrostatic potential, HSE06's valence-band top lies 0.25 eV below r²SCAN's, and its conduction-band bottom 0.03 eV above r²SCAN's, whose gap is 1.37 eV with the supercell's settings. Unless it is said below, a deep level stays put while those edges move, so its depth changes by that edge's shift.", "With r²SCAN, VASP also relaxed the states that are stable or nearly so in a larger supercell, of 128 atoms whose images lie 16.2 Å apart, and corrected them likewise. That changed their energies by +0.03 eV at +2, +0.03 eV at +1, −0.03 eV at 0, +0.01 eV at −1 and +0.16 eV at −2. In that cell they and the perfect crystal were last relaxed with four k-points in place of one, which by itself changed their energies by up to 0.11 eV. The results include those changes, while the structures and the relaxation that follows a capture are the first cell's. Any other charge takes the change of the nearest one that was repeated. Counting from the valence-band top, the first cell alone gave (+1/0) at 0.41 eV; (0/−1) at 1.44 eV; (−1/−2) at 1.47 eV. A still larger cell might move (−1/−2) by up to as much again, either way.", "At a charge of +1, with one unpaired electron and 69% of the atoms' spin on one C, it has 1 As at 1.85 Å and 2 Al at 1.93 Å, and one As atom has moved 0.8 Å away from it. At a charge of 0, with two unpaired electrons and 75% of the atoms' spin on one C and one As, it has 1 As at 1.86 Å and 2 Al at 1.93 Å, and one As atom has moved 0.7 Å away from it. At a charge of −1, with one unpaired electron and 60% of the atoms' spin on one As, it has 1 As at 1.94 Å and 3 Al at 1.96 to 2.04 Å, and one As atom has moved 1.2 Å away from it. At a charge of −2, it has 3 Al at 1.93 to 1.97 Å and 1 As at 2.05 Å, and one As atom has moved 1.4 Å away from it.", "At a charge of +1 the defect can capture an electron from the conduction-band bottom, which frees 1.30 eV. The atoms then move, by 5.7 amu^½ Å in mass-weighted distance, and give 0.38 eV to phonons, so the emission peaks at 0.92 eV. Of that relaxation, 0.03 eV is the correction for the cell's size, mostly for the ions' polarisation beyond it. The motion and its forces are only those within the cell. By the forces that set off that motion, the phonons' mean energy is 26 meV, and so the Huang–Rhys factor is 15. That makes the band 0.23 eV wide at half its height in the cold, and 0.34 eV at 300 K. The two states' parabolas cross 0.55 eV up, which is the classical barrier to capture without light. Any error in HSE06's gap passes into these energies. Stiff modes rule the phonons' mean energy, so the Huang–Rhys factor is a lower bound. In our tests of an earlier version of this method in GaN, emission peaks were 0.15 to 0.9 eV too low, or 4 to 26% of its gap.", "The charge −1 is stable by only 0.07 eV, which is within this method's error, so it may not be stable at all.", "The chemical potentials rest on energies at 0 K in r²SCAN, by our DFT code, of the elements, the host and any competing phases, each relaxed within its symmetry and searched for lower magnetic states in small cells. Those phases were picked from lists of known and predicted crystals by earlier calculations and learned potentials' estimates, so one may have been missed. Unmeasured cells that seem to be only the host with a little of the guest weren't counted."], "on HSE06": ["Our DFT code then relaxed the perfect cell and five of the defect's structures in HSE06, on the same lattice. The perfect cell's atoms moved by up to 0.01 Å, which gained 0.00 eV, and the defect's structures were given the same moves beforehand. The valence-band top and the gap of 1.66 eV are HSE06's by our DFT code for the crystal's own cell, whose atoms were relaxed likewise, but on a k-mesh and with its symmetry kept. That widened the gap by 0.01 eV.", "At each structure's end our DFT code searched for a lower electronic state, with the net spin free. The atoms were held in that search, so it can miss a state that is lower only once they have moved. For the states that count it found none more than 0.03 eV lower.", "With r²SCAN, VASP also relaxed the states that are stable or nearly so in a larger supercell, of 128 atoms whose images lie 16.2 Å apart, and corrected them likewise. That changed their energies by +0.03 eV at +2, +0.03 eV at +1, −0.03 eV at 0, +0.01 eV at −1 and +0.16 eV at −2. In that cell they and the perfect crystal were last relaxed with four k-points in place of one, which by itself changed their energies by up to 0.11 eV. HSE06 wasn't run in that cell, and its energies at those charges are given the same changes. A still larger cell might move a level by up to as much again, either way. Any other charge takes the change of the nearest one that was repeated.", "As the Fermi level rises through the gap, the defect's charge goes from +1 to 0, then −1, then −2. (+1/0) lies 0.30 eV above the valence-band top and 1.37 eV below the conduction-band bottom. (0/−1) lies 1.32 eV above the valence-band top and 0.35 eV below the conduction-band bottom. (−1/−2) lies 1.59 eV above the valence-band top and 0.08 eV below the conduction-band bottom.", "Counting from the valence-band top, the study from r²SCAN's energies, in HSE06's gap of 1.65 eV on r²SCAN's structure, has (+1/0) at 0.35 eV; (0/−1) at 1.48 eV; (−1/−2) at 1.62 eV.", "At a charge of +1, with one unpaired electron and 54% of the atoms' spin on one C, it has 1 As at 1.84 Å and 2 Al at 1.93 Å, and one As atom has moved 0.8 Å away from it. At a charge of 0, with two unpaired electrons and 64% of the atoms' spin on one C and one As, it has 1 As at 1.85 Å and 2 Al at 1.93 Å, and one As atom has moved 0.7 Å away from it. At a charge of −1, with one unpaired electron and 50% of the atoms' spin on one As, it has 1 As at 1.93 Å and 3 Al at 1.96 to 2.05 Å, and one As atom has moved 1.3 Å away from it. At a charge of −2, it has 3 Al at 1.93 to 1.97 Å and 1 As at 2.04 Å, and one As atom has moved 1.4 Å away from it.", "The defect's own relaxation in HSE06 gained 0.02 eV at +2, 0.01 eV at +1, 0.01 eV at 0, 0.04 eV at −1 and 0.01 eV at −2.", "At a charge of −1 the defect can capture a hole from the valence-band top, which frees 1.32 eV. The atoms then move, by 11.2 amu^½ Å in mass-weighted distance, and give 0.90 eV to phonons, so the emission peaks at 0.42 eV. Of that relaxation, 0.03 eV is the correction for the cell's size, mostly for the ions' polarisation beyond it. The motion and its forces are only those within the cell. By the forces that set off that motion, the phonons' mean energy is 26 meV. That makes the band 0.36 eV wide at half its height in the cold, and 0.53 eV at 300 K. The two states' parabolas cross 0.05 eV up, which is the classical barrier to capture without light. Any error in HSE06's gap passes into these energies. Stiff modes rule the phonons' mean energy, and far softer ones the atoms' motion, so that Huang–Rhys factor can't be trusted. By these energies so much of what the capture frees goes to phonons that it would hardly give light, so its peak and width are only for information. This hybrid's light, as it's calculated here, wasn't checked against measurement.", "The search can miss holes that are trapped on separate anions, and the hybrid was given a further start for them only where its notes say so, on one choice of atoms. So a state with several holes may lie lower than any here, by some tenths of an eV or more, which would move or add levels on the valence band's side."], "on DD-RSH-CAM": ["Our DFT code then relaxed the perfect cell and five of the defect's structures in DD-RSH-CAM, on the same lattice. The perfect cell's atoms moved by up to 0.01 Å, which gained 0.00 eV, and the defect's structures were given the same moves beforehand. The valence-band top and the gap of 1.78 eV are DD-RSH-CAM's by our DFT code for the crystal's own cell, whose atoms were relaxed likewise, but on a k-mesh and with its symmetry kept. That hardly changed the gap. DD-RSH-CAM's share of exact exchange falls from 100% at short range to 12% at long range, which is the inverse of the crystal's electronic permittivity, and is half way between at 0.4 Å.", "At each structure's end our DFT code searched for a lower electronic state, with the net spin free. The atoms were held in that search, so it can miss a state that is lower only once they have moved. For the states that count it found none more than 0.03 eV lower.", "With r²SCAN, VASP also relaxed the states that are stable or nearly so in a larger supercell, of 128 atoms whose images lie 16.2 Å apart, and corrected them likewise. That changed their energies by +0.03 eV at +2, +0.03 eV at +1, −0.03 eV at 0, +0.01 eV at −1 and +0.16 eV at −2. In that cell they and the perfect crystal were last relaxed with four k-points in place of one, which by itself changed their energies by up to 0.11 eV. DD-RSH-CAM wasn't run in that cell, and its energies at those charges are given the same changes. A still larger cell might move a level by up to as much again, either way. Any other charge takes the change of the nearest one that was repeated.", "As the Fermi level rises through the gap, the defect's charge goes from +1 to 0, then −1, then −2. (+1/0) lies 0.39 eV above the valence-band top and 1.39 eV below the conduction-band bottom. (0/−1) lies 1.43 eV above the valence-band top and 0.36 eV below the conduction-band bottom. (−1/−2) lies 1.64 eV above the valence-band top and 0.14 eV below the conduction-band bottom.", "Counting from the valence-band top, the study from r²SCAN's energies, in HSE06's gap of 1.7 eV, has (+1/0) at 0.35 eV; (0/−1) at 1.48 eV; (−1/−2) at 1.62 eV. That puts (+1/0) 1.30 eV, (0/−1) 0.17 eV and (−1/−2) 0.04 eV below HSE06's conduction-band bottom.", "At a charge of +1, with one unpaired electron and 55% of the atoms' spin on one C, it has 1 As at 1.83 Å and 2 Al at 1.93 Å, and one As atom has moved 0.8 Å away from it, and one As and one Sb have formed a bond of 3.09 Å. At a charge of 0, with two unpaired electrons and 64% of the atoms' spin on one C and one As, it has 1 As at 1.85 Å and 2 Al at 1.93 Å, and one As atom has moved 0.7 Å away from it. At a charge of −1, with one unpaired electron and 49% of the atoms' spin on one As, it has 1 As at 1.93 Å and 3 Al at 1.96 to 2.04 Å, and one As atom has moved 1.2 Å away from it. At a charge of −2, it has 3 Al at 1.92 to 1.97 Å and 1 As at 2.04 Å, and one As atom has moved 1.3 Å away from it.", "The defect's own relaxation in DD-RSH-CAM gained 0.03 eV at +2, 0.02 eV at +1, 0.02 eV at 0, 0.05 eV at −1 and 0.02 eV at −2.", "At a charge of +1 the defect can capture an electron from the conduction-band bottom, which frees 1.39 eV. The atoms then move, by 5.9 amu^½ Å in mass-weighted distance, and give 0.40 eV to phonons, so the emission peaks at 1.00 eV. Of that relaxation, 0.03 eV is the correction for the cell's size, mostly for the ions' polarisation beyond it. The motion and its forces are only those within the cell. By the forces that set off that motion, the phonons' mean energy is 28 meV, and so the Huang–Rhys factor is 14. That makes the band 0.25 eV wide at half its height in the cold, and 0.35 eV at 300 K. The two states' parabolas cross 0.63 eV up, which is the classical barrier to capture without light. Any error in DD-RSH-CAM's gap passes into these energies. Stiff modes rule the phonons' mean energy, so the Huang–Rhys factor is a lower bound. This hybrid's light, as it's calculated here, wasn't checked against measurement.", "The charge −1 is stable by only 0.10 eV, which is within this method's error, so it may not be stable at all.", "The search can miss holes that are trapped on separate anions, and the hybrid was given a further start for them only where its notes say so, on one choice of atoms. So a state with several holes may lie lower than any here, by some tenths of an eV or more, which would move or add levels on the valence band's side."]}, "run_times": ["HSE06 single point, with a search for lower states, in our DFT code, 2 runs (64 to 65 atoms): 436 to 510 s each on 8 vCPUs (AMD EPYC, Intel Xeon).", "HSE06 relaxation, with a search for lower states, in our DFT code, 7 runs (64 to 65 atoms): 144 to 1,343 s each on 8 vCPUs (AMD EPYC, Intel Xeon).", "HSE06 band edges of the host in our DFT code, 2 runs (16 atoms): 21 to 51 s each on 16 vCPUs (AMD EPYC, Intel Xeon).", "HSE06 relaxation of the host's own cell in our DFT code (16 atoms): 30 s on 8 vCPUs (AMD EPYC).", "DD-RSH-CAM single point, with a search for lower states, in our DFT code, 2 runs (64 to 65 atoms): 532 to 971 s each on 8 vCPUs (AMD EPYC, Intel Xeon).", "DD-RSH-CAM relaxation, with a search for lower states, in our DFT code, 7 runs (64 to 65 atoms): 351 to 1,994 s each on 8 vCPUs (AMD EPYC, Intel Xeon).", "DD-RSH-CAM band edges of the host in our DFT code (16 atoms): 75 s on 16 vCPUs (Intel Xeon).", "DD-RSH-CAM relaxation of the host's own cell in our DFT code (16 atoms): 45 s on 8 vCPUs (AMD EPYC).", "HSE06 single point of a reference in our DFT code (4 atoms): 16 s on 8 vCPUs (AMD EPYC).", "r²SCAN single point, with a search for lower states, in our DFT code, 5 runs (64 to 65 atoms): 60 to 137 s each on 8 vCPUs (Intel Xeon).", "r²SCAN single point of a reference in our DFT code (4 atoms): 4 s on 8 vCPUs (AMD EPYC).", "G₀W₀ of the host in our DFT code (16 atoms): 87 s on 16 vCPUs (Intel Xeon).", "G₀W₀ of a doped supercell in our DFT code (65 atoms): 168 s on 16 vCPUs (Intel Xeon)."]}